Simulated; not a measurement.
{"formula": "La2SiO5", "space_group": "C2/c", "property": "point defect", "of": {"defect": "As on Si's site"}, "method": {"name": "r²SCAN supercell at one k-point, searched from several starting structures in PBEsol, corrected for its size, and set against HSE06's band edges", "program": "VASP 6.6.1, with our DFT code for the band edges and the permittivity, and pydefect 0.10.1 for the correction", "known_error": "Twenty donors' levels were 0.15 eV from measured ones on average, but the seven deeper than 0.1 eV were 0.4 off and the worst 1.4; formation energies were 0.5 eV off for Schottky and Frenkel pairs, nearly all in halides, and a like calculation of neutral oxygen vacancies was 0.8 eV off."}, "notes": ["Charges from +1 to −3 were calculated, in a supercell of 96 atoms whose images lie 11.1 Å apart. There, at one mean-value k-point, away from Γ, VASP relaxed 20 defect structures with PBEsol, and then, with r²SCAN, the best at each charge that the defect held. A relaxation stops, often at its first step in the second functional, once it is predicted to gain under 4 meV more in the first or 8 meV in the second, and that gain is counted. One that runs out of steps may have up to 50 meV left. The size correction (after Kumagai and Oba) uses a static permittivity of 13 to 22 by axis.", "Only the nearest neighbours are listed, so longer bonds may be left out.", "The remaining notes are on the crystal's structure and ground state.", "The gap in r²SCAN is typically 20 to 30% too narrow, by our tests."], "caution": "Some of these results are doubtful; see the notes after them.", "values": {"stable_charges": null, "transition_levels": null, "formation_energy_with_fermi_level_at_valence_band_top_eV": null, "formation_energy_with_fermi_level_in_mid_gap_eV": null}, "structure": {"cell": {"a": 14.846, "b": 7.052, "c": 11.072, "beta": 121.6}, "sites": [["La", "8f", 0.0369, 0.2495, 0.4628], ["La", "8f", 0.1461, 0.1235, 0.8313], ["Si", "8f", 0.1787, 0.4153, 0.3126], ["O", "8f", 0.0167, 0.0891, 0.8947], ["O", "8f", 0.0964, 0.5143, 0.1589], ["O", "8f", 0.118, 0.2203, 0.3124], ["O", "8f", 0.1913, 0.4448, 0.9386], ["O", "8f", 0.2067, 0.13, 0.6649]], "relaxed_in": "r²SCAN", "starting_structure": "a calculated one from the Alexandria database"}, "ground_state": {"method": "r²SCAN", "program": "our DFT code", "energy_above_hull_meV_per_atom": 23, "magnetic_order": "none"}, "notes_on_the_results": {"notes": ["The band edges are HSE06's, by our DFT code, 6.3 eV apart. Aligned by the mean electrostatic potential, HSE06's valence-band top lies 0.73 eV below r²SCAN's, and its conduction-band bottom 0.41 eV above r²SCAN's, whose gap is 5.15 eV with the supercell's settings. Unless it is said below, a deep level stays put while those edges move, so its depth changes by that edge's shift.", "The defect's levels aren't settled, since at a charge of 0 and −1 a run didn't finish or didn't settle.", "The study goes on without counting those runs of the defect, so none of the numbers below is settled. As the Fermi level rises through the gap, the defect's charge goes from +1 to −1, then −3. (+1/−1) lies 3.70 eV above the valence-band top and 2.58 eV below the conduction-band bottom. It takes more than one electron at once (negative U), and there the charge 0 lies 0.78 eV higher. (−1/−3) lies 4.76 eV above the valence-band top and 1.52 eV below the conduction-band bottom. It takes more than one electron at once (negative U), and there the charge −2 lies 0.46 eV higher. A missing state could only deepen the donor level.", "At a charge of +1, it has 4 O at 1.69 Å, where Si had 4 O at 1.62 to 1.64 Å. At a charge of −1, it has 3 O at 1.74 to 1.78 Å, where Si had 4 O at 1.62 to 1.64 Å (of which 1 O is now 2.78 Å away), and lies 0.3 Å off the site, and one O atom has moved 1.3 Å away from the defect's site. At a charge of −3, it has 2 O at 1.81 to 1.85 Å, where Si had 4 O at 1.62 to 1.64 Å (of which 2 O are now 2.57 to 2.89 Å away), and lies 0.7 Å off the site, and one O atom has moved 1.2 Å away from the defect's site.", "Formation energy, not settled: 0.57 eV with the Fermi level in mid-gap (−2.57 eV at the valence-band top and −4.49 eV at the conduction-band bottom), under the conditions of growth that favour the defect most, with chemical potentials, counted from the elements at 0 K, of −0.43 eV for As and −5.21 eV for Si, in equilibrium with solid La₃O₃(AsO₄) (structure by analogy) and solid LaAsO₃ from the Materials Project. Where the energy is below zero, the defect would form until it had moved the Fermi level.", "At a charge of −3 the defect can capture a hole from the valence-band top, which frees 4.30 eV. Its luminescence isn't settled, since its levels aren't, so these numbers are only for information. The atoms then move, by 7.6 amu^½ Å in mass-weighted distance, and give 1.11 eV to phonons, so the emission peaks at 3.19 eV. Of that relaxation, 0.33 eV is the correction for the cell's size, mostly for the ions' polarisation beyond it. The motion and its forces are only those within the cell. By the forces that set off that motion, the phonons' mean energy is 54 meV, and so the Huang–Rhys factor is 21. That makes the band 0.58 eV wide at half its height in the cold, and 0.65 eV at 300 K. The two states' parabolas cross 2.3 eV up, which is the classical barrier to capture without light. Any error in HSE06's gap passes into these energies. This capture is at the level (−2/−3), 4.30 eV above the valence-band top and 1.98 eV below the conduction-band bottom. That isn't among the levels above, since the state at a charge of −2 misses being stable by 0.46 eV where it comes nearest. In that state, with one unpaired electron and 56% of the atoms' spin on one As and two La, it has 3 O at 1.76 to 1.94 Å, where Si had 4 O at 1.62 to 1.64 Å (of which 1 O is now 2.72 Å away), and lies 0.4 Å off the site, and one O atom has moved 1.4 Å away from the defect's site.", "At a charge of 0 and −1 at least one starting structure didn't settle, or rearranged the whole cell, and is left out. Much of the conduction-band bottom lies on La, whose 4f levels r²SCAN misplaces, so the defect's levels are less sure than usual.", "The remaining notes are on the crystal's structure and ground state.", "The crystal lies 23 meV per atom above another structure of this formula, one from the Materials Project in space group P2_1/c."]}, "run_times": {"this_property": ["Our DFT code, r²SCAN single point (32 atoms, 24 k-points): 18 s on 4 vCPUs (AMD EPYC).", "Our DFT code, HSE06 single point with band energies (32 atoms, 12 k-points, bands at 1 k-point): 3.1 min on 16 vCPUs (AMD EPYC).", "Our DFT code, r²SCAN single point with band energies (32 atoms, 45 k-points, bands at 4 k-points): 12 s on 16 vCPUs (AMD EPYC).", "Our DFT code, r²SCAN DFPT Γ-point phonons, permittivity and Born charges with their ground state (32 atoms, 24 k-points, further k-points of its own for the field's response): 1.7 min on 16 vCPUs (AMD EPYC).", "pydefect, finite-size charge corrections, 22 runs: 2 to 3 s each on 4 vCPUs (AMD EPYC), summing to 51 s.", "Its runs, timed or not, include those on the perfect crystal, and any on an element, but not those behind its hull of competing phases."]}}